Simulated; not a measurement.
{"formula": "YMg30MnO32", "space_group": "P4/mmm", "property": "band gap", "method": {"name": "HSE06, without phonons or spin–orbit coupling", "program": "dft", "known_error": "In our tests HSE06 left no gap in two magnets that are measured to have one of about 1 eV or more."}, "notes": ["The calculation keeps the crystal's symmetry, so it could miss a gap that needs orbitals or charges to order, or atoms to pair.", "The remaining notes are on the crystal's structure and ground state.", "r²SCAN+U can choose the wrong magnetic order, or give one to a crystal that really has none."], "caution": "Some of these results are doubtful; see the notes after them.", "structure": {"cell": {"a": 8.518, "c": 8.503}, "sites": [["Y", "1a", 0, 0, 0], ["Mg", "1b", 0, 0, 0.5], ["Mg", "1d", 0.5, 0.5, 0.5], ["Mg", "2e", 0, 0.5, 0.5], ["Mg", "2f", 0, 0.5, 0], ["Mg", "4j", 0.2573, 0.2573, 0], ["Mg", "4k", 0.2513, 0.2513, 0.5], ["Mg", "8s", 0.2568, 0, 0.2561], ["Mg", "8t", 0.2507, 0.5, 0.2509], ["Mn", "1c", 0.5, 0.5, 0], ["O", "2g", 0, 0, 0.2597], ["O", "2h", 0.5, 0.5, 0.259], ["O", "4i", 0, 0.5, 0.2534], ["O", "4l", 0.2584, 0, 0], ["O", "4m", 0.2508, 0, 0.5], ["O", "4n", 0.2394, 0.5, 0], ["O", "4o", 0.2489, 0.5, 0.5], ["O", "8r", 0.2496, 0.2496, 0.2497]], "relaxed_in": "r²SCAN+U (U = 1.7 eV on Mn)", "starting_structure": "a calculated one from the Materials Project"}, "values": {"band_gap_eV": 0.0, "sizes_of_the_largest_moments_within_atomic_spheres_μB": {"Mn": 3.66}}, "ground_state": {"method": "r²SCAN+U", "program": "dft", "energy_above_hull_meV_per_atom": 77, "band_gap_eV": 0.0, "magnetic_order": "ferromagnetic", "kind_of_order_is_decided_in_this_method": false}, "notes_on_the_results": {"notes": ["Neither spin has a gap at the Fermi level in HSE06.", "HSE06's run for the gap ends with other moments than the ground state's: the net moment per formula unit goes from 4.59 to 4.25 μB.", "The remaining notes are on the crystal's structure and ground state.", "The lowest calculated mixture of competing phases rests on the fitted energy of Mn, with which that metal's compounds are usually off by 0.1 eV for each of its atoms, and seldom by over 0.3. Alloys and other metal-rich compounds of Mn are left out in r²SCAN+U, and one of them might lower the mixture.", "The magnetic order is undecided, since the lowest states are too close to rank with confidence.", "The ground state's Fermi level lies about 0.9 eV above a gap of about 2.6 eV, with 1 electron between them for every 64 atoms.", "The crystal comes out as a metal with its U, which suits insulators: a U favours moments, and an order of charges or orbitals that would open a gap can be missed."]}, "run_times": {"this_property": ["HSE06 single point with band energies, 2 runs (64 atoms, 8 k-points, bands at 5 k-points, spin-polarised): 90 s to 2.5 min each on 32 vCPUs (Intel Xeon).", "PBEsol+U single point, 2 runs (64 atoms, 4 k-points, spin-polarised): 27 to 34 s each on 4 vCPUs (Intel Xeon).", "PBEsol+U search for the lowest filling of the orbitals (64 atoms, 4 k-points, spin-polarised, light settings): 88 s on 4 vCPUs (Intel Xeon).", "Together these used 2.3 vCPU-hours."]}}